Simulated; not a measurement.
{"formula": "AgNbCl6", "space_group": "C2/m", "property": "spin–orbit splittings at the band edges", "method": {"name": "r²SCAN with spin–orbit coupling", "program": "dft", "known_error": "In our tests on 11 semiconductors with no atom heavier than tellurium, r²SCAN's split-off energies were typically 5% under the measured ones (in Carrier and Wei, arXiv:cond-mat/0403409), while its gaps are usually too narrow, and its spin splittings have had only one test against measurement (Sakano et al., arXiv:1205.3005)."}, "notes": ["The bands, and so the gap, were made self-consistent with spin–orbit coupling, with no atom moved.", "The crystal has an inversion, which with time reversal keeps every level twofold, so no band's spins are split.", "Coordinates of k are in the reciprocal axes of the conventional cell.", "The remaining notes are on the crystal's structure and ground state.", "r²SCAN+rVV10 puts Cu's and Ag's filled d levels too high, so such a compound's gap is typically 1 to 2 eV too narrow, and can close."], "structure": {"cell": {"a": 6.42, "b": 10.507, "c": 6.156, "beta": 105.42}, "sites": [["Ag", "2a", 0, 0, 0], ["Nb", "2d", 0, 0.5, 0.5], ["Cl", "4i", 0.2397, 0, 0.7073], ["Cl", "8j", 0.1971, 0.3393, 0.7395]], "relaxed_in": "r²SCAN+rVV10", "starting_structure": "a calculated one from the Alexandria database"}, "values": {"r²SCAN_gap_without_the_coupling_eV": 1.32, "r²SCAN_gap_with_the_coupling_eV": 1.3, "valence_top_at": "zone-boundary point k = (0, 1, 0)", "conduction_bottom_at": "zone-boundary point k = (0, 1, 0)", "valence_spin_splitting_meV": 0, "valence_spin_splitting_coefficient_α_eV_Å": 0, "conduction_spin_splitting_meV": 0, "conduction_spin_splitting_coefficient_α_eV_Å": 0}, "ground_state": {"method": "r²SCAN+rVV10", "program": "dft", "energy_above_hull_meV_per_atom": 36, "magnetic_order": "none"}, "notes_on_the_results": {"notes": ["Without the coupling, neither edge is a threefold level that lies clear of the other bands, so no split-off energy is given."]}, "run_times": {"this_property": ["r²SCAN single point, 2 runs (8 atoms): 9 s (60 k-points) and 18 s (192 k-points) on 4 vCPUs (Intel Xeon).", "r²SCAN single point with band energies, 2 runs (8 atoms, 60 k-points): 9 s (bands at 11 k-points) and 20 s (bands at 104 k-points) on 4 vCPUs (Intel Xeon).", "r²SCAN+SOC single point with band energies (8 atoms, 60 k-points, with a search for the band edges over many further k-points): 18 s on 16 vCPUs (Intel Xeon).", "Together these used 8.5 vCPU-minutes."]}}